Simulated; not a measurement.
{"subject": "Segregation of Nb to the coincidence interface of Mo(110) with N-terminated TiN(111)", "series": ["Guests at the coincidence interface of Mo(110) with N-terminated TiN(111), in which the guest changes", "Nb at the interfaces of Mo (bcc), in which the other material or the faces that meet changes"], "method": "Plane-wave PAW r²SCAN, at a cutoff of 510 eV, with no spin–orbit coupling, zero-point energy or entropy. The periodic cell has 174 sites and one guest for every 0.98 nm² of the interface, 7.7 Å from its images. Its size is fixed, and its second interface, whose atoms are held, is 12.5 Å away across the Mo. The learned potential PET-MAD proposed forms at the interface from 42 starts. r²SCAN relaxed 9 of those forms, mostly the likeliest to be lowest. The perfect crystal, in a cell of 128 sites, was searched likewise. The starts had the guest both on sites and in holes, and an atom that it replaces goes to the perfect crystal. A guest beside a vacancy wasn't tried, and a large one may lie lower there. Nor was it tried on the sites of the TiN or inside that, where it may lie lower. Relaxations ran to 0.015 eV/Å, looser than the program's default, on 4 k-points with a Gaussian smearing of 0.25 eV. Each energy is a single point on 27 k-points, at a smearing of 0.15 eV, with a search for lower electronic states, extrapolated to no smearing. In those the program solves a few k-points and interpolates to the rest, which isn't its default, and the search's trials take a coarser mesh. The other cells' meshes are about as dense. The other methods are such single points on r²SCAN's lowest structures, scaled to their own volume of Mo: PBEsol (480 eV, lengths × 0.9932) and RPBE (480 eV, lengths × 1.008). Neighbours are an element's atoms up to 1.25 times as far as its nearest. A segregation energy is a form's energy less that of the guest's lowest form in the perfect crystal, so a negative one means that the interface binds it. Whether the guest would dissolve or precipitate isn't tested.", "known_errors": "In our tests on 6 cases at interfaces, twice the area moved the lowest segregation energy by 0.04 eV on average (8% of the mean size, and at most 0.11 eV), and the change in the work of separation by 0.07 eV on average (8% of the mean size, and at most 0.18 eV). Harder searches on other potentials found a form over 0.05 eV lower, in the bulk or at the interface, in none of 20 random cases, and on the faces in 4 of 20. None of those tests had a compound wire or SiO2. ", "lab_check": "Too few measurements could be compared to pass or fail our segregation energies at interfaces. Against the only one, a loosely measured enthalpy at Al's interface with Al₂O₃, r²SCAN bound the guest too weakly, by 57% of the measured size.", "clean_interface": {"method": "r²SCAN", "surface_cells_of_wire_and_partner": [14, 13], "angle_between_their_shortest_lattice_vectors_deg": 0.8, "wire_strain_percent": 0, "partner_principal_strains_percent": [0.2, -2.7], "wire_thickness_A": 12.5, "partner_thickness_A": 8.9, "wire_atoms_in_a_full_layer": 14, "wire_atoms_added_at_the_interface": -1, "wires_outer_layers": [{"atoms": 13, "spacing_from_the_partners_first_layer_A": 1.27}], "pairs_across_the_interface": {"Mo-N": {"shortest_A": 2.07, "within_2.7_A": {"pairs_per_nm2": 39.7, "mean_A": 2.13}}, "Mo-Ti": {"shortest_A": 2.92, "within_3.77_A": {"pairs_per_nm2": 39.7, "mean_A": 3.05}}}, "work_of_separation_J_m2": 5.24, "parted_face": "The faces keep the interface's own arrangement or number of atoms, so they aren't both perfect.", "work_of_adhesion_against_a_perfect_face_J_m2": 4.75, "work_of_parting_one_layer_within_the_wire_J_m2": 5.84, "found_by": "learned potentials' searches over translations and the number of the wire's atoms, with the lowest forms relaxed in r²SCAN. The orientation and termination were chosen, and the interface was kept sharp."}, "in_the_perfect_crystal": [{"form": "in place of Mo", "r²SCAN": {"site_without_the_guest": {"neighbours": "14 Mo at a mean 2.91 Å", "Voronoi_volume_A3": 15.6}, "guest_to_neighbours_A": {"Mo": [2.75, 2.75, 2.75, 2.75, 2.75, 2.75, 2.75, 2.75, 3.16, 3.16, 3.16, 3.16, 3.16, 3.16]}, "guest_Voronoi_volume_A3": 15.9, "largest_move_of_the_host_A": 0.02, "guest_Bader_charge_e": 0.69}}], "at_the_interface": [{"form": "in place of Mo, 0.7 Å from the plane", "such_places_per_nm2": 1.02, "r²SCAN": {"site_without_the_guest": {"neighbours": "3 N at a mean 2.13 Å and 9 Mo at a mean 2.94 Å", "Voronoi_volume_A3": 13.4}, "guest_to_neighbours_A": {"N": [2.1, 2.15, 2.17], "Mo": [2.68, 2.88, 2.97, 2.99, 3.0, 3.0, 3.02, 3.02, 3.06]}, "guest_Voronoi_volume_A3": 13.7, "largest_move_of_the_host_A": 0.06, "guest_Bader_charge_e": 1.32, "segregation_energy_eV": -0.73}}, {"form": "in place of Mo, 0.7 Å from the plane", "such_places_per_nm2": 1.02, "r²SCAN": {"site_without_the_guest": {"neighbours": "3 N at a mean 2.14 Å and 9 Mo at a mean 2.93 Å", "Voronoi_volume_A3": 13.4}, "guest_to_neighbours_A": {"N": [2.12, 2.16, 2.16], "Mo": [2.69, 2.92, 2.94, 2.94, 2.94, 2.99, 3.02, 3.03, 3.11, 3.33]}, "guest_Voronoi_volume_A3": 13.7, "largest_move_of_the_host_A": 0.05, "guest_Bader_charge_e": 1.31, "segregation_energy_eV": -0.73}}, {"form": "in place of Mo, 0.6 Å from the plane", "such_places_per_nm2": 1.02, "r²SCAN": {"site_without_the_guest": {"neighbours": "3 N at a mean 2.12 Å and 9 Mo at a mean 2.95 Å", "Voronoi_volume_A3": 13.5}, "guest_to_neighbours_A": {"N": [2.09, 2.14, 2.18], "Mo": [2.68, 2.85, 2.93, 2.96, 3.01, 3.02, 3.03, 3.09, 3.16]}, "guest_Voronoi_volume_A3": 13.8, "largest_move_of_the_host_A": 0.06, "guest_Bader_charge_e": 1.32, "segregation_energy_eV": -0.71}}, {"form": "in place of Mo, 0.7 Å from the plane", "such_places_per_nm2": 1.02, "r²SCAN": {"site_without_the_guest": {"neighbours": "3 N at a mean 2.14 Å and 10 Mo at a mean 2.96 Å", "Voronoi_volume_A3": 13.3}, "guest_to_neighbours_A": {"N": [2.13, 2.15, 2.16], "Mo": [2.71, 2.86, 2.91, 2.92, 2.98, 2.99, 3.01, 3.03, 3.19, 3.26]}, "guest_Voronoi_volume_A3": 13.6, "largest_move_of_the_host_A": 0.04, "guest_Bader_charge_e": 1.31, "segregation_energy_eV": -0.71}}, {"form": "in place of Mo, 0.6 Å from the plane", "such_places_per_nm2": 1.02, "r²SCAN": {"site_without_the_guest": {"neighbours": "3 N at a mean 2.12 Å and 8 Mo at a mean 2.91 Å", "Voronoi_volume_A3": 13.6}, "guest_to_neighbours_A": {"N": [2.1, 2.12, 2.19], "Mo": [2.7, 2.86, 2.86, 2.91, 3.03, 3.04, 3.06, 3.07, 3.34]}, "guest_Voronoi_volume_A3": 13.9, "largest_move_of_the_host_A": 0.07, "guest_Bader_charge_e": 1.31, "segregation_energy_eV": -0.68}}, {"form": "in place of Mo, 0.7 Å from the plane", "such_places_per_nm2": 1.02, "r²SCAN": {"site_without_the_guest": {"neighbours": "3 N at a mean 2.13 Å and 10 Mo at a mean 2.96 Å", "Voronoi_volume_A3": 13.3}, "guest_to_neighbours_A": {"N": [2.14, 2.15, 2.15], "Mo": [2.74, 2.82, 2.89, 2.91, 2.97, 2.98, 3.03, 3.04, 3.19, 3.27]}, "guest_Voronoi_volume_A3": 13.6, "largest_move_of_the_host_A": 0.04, "guest_Bader_charge_e": 1.31, "segregation_energy_eV": -0.67}}, {"form": "in place of Mo, 0.6 Å from the plane (the tightest site)", "such_places_per_nm2": 1.02, "r²SCAN": {"site_without_the_guest": {"neighbours": "3 N at a mean 2.13 Å and 10 Mo at a mean 2.96 Å", "Voronoi_volume_A3": 13.3}, "guest_to_neighbours_A": {"N": [2.14, 2.15, 2.16], "Mo": [2.79, 2.8, 2.88, 2.91, 2.95, 2.99, 3.02, 3.04, 3.12, 3.35]}, "guest_Voronoi_volume_A3": 13.6, "largest_move_of_the_host_A": 0.04, "guest_Bader_charge_e": 1.31, "segregation_energy_eV": -0.64}}, {"form": "in place of Mo, 3.0 Å from the plane (the roomiest site)", "such_places_per_nm2": 1.02, "r²SCAN": {"site_without_the_guest": {"neighbours": "12 Mo at a mean 2.89 Å and 3 N at a mean 4.04 Å", "Voronoi_volume_A3": 16.3}, "guest_to_neighbours_A": {"Mo": [2.72, 2.72, 2.74, 2.76, 2.76, 2.78, 2.79, 2.93, 3.15, 3.18, 3.2, 3.24], "N": [3.68, 4.21, 4.22]}, "guest_Voronoi_volume_A3": 16.8, "largest_move_of_the_host_A": 0.05, "guest_Bader_charge_e": 0.68, "segregation_energy_eV": 0.02}}], "lowest_form": {"segregation_energy_eV": {"r²SCAN": -0.73, "PBEsol": -0.62, "RPBE": -0.63}, "agreement": "The methods agree on the sign. In r²SCAN, PBEsol and RPBE the interface binds the guest. They span 0.11 eV, or 15% of the largest."}, "cohesion": {"method": "The cell is parted between its two materials by 13 Å of vacuum, with a dipole correction, and relaxed. The change in the work of separation is the guest's energy on the faces less that in its lowest form at the interface (Rice and Wang's measure), so a positive one strengthens it and a negative one embrittles it. This is ideal brittle parting, with no plasticity, and it matters only as far as the guest gathers there. r²SCAN relaxed 13 of the potential's forms on the faces. Some places that would also draw an added Mo atom out of the perfect crystal aren't counted for an added guest. The two materials stay joined at the cell's second interface.", "lab_check": "This sort missed its lab check, of the sign of a guest's effect on adhesion. With the guest in the lowest form that counted on either face, r²SCAN (in some cases r²SCAN+rVV10) had the right sign in 12 of 13 cases where it lowers a measured adhesion, and in 6 of 11 where it raises one (3 of 11 before we found values on oxides' faces unsound, and stopped counting them). With the guest kept on the wire's face those were 9 of 13 and 9 of 11. Most of the measurements are loose, and a bare face can be far more reactive than a real one.", "doubts": ["Some of these results are doubtful; see the notes after them."], "with_the_guest_on_the_face_of_the_wire": {"form": "in place of Mo, in the outermost plane of the face of Mo", "r²SCAN": {"site_without_the_guest": {"neighbours": "9 Mo at a mean 2.87 Å"}, "guest_to_neighbours_A": {"Mo": [2.69, 2.74, 2.79, 2.81, 2.84, 3.07, 3.11, 3.12, 3.18]}, "largest_move_of_the_host_A": 0.08, "guest_Bader_charge_e": 0.53, "change_in_work_function_eV": 0.0, "segregation_energy_eV": -0.25}, "change_in_work_of_separation_eV_per_guest": {"r²SCAN": 0.48, "PBEsol": 0.37, "RPBE": 0.44}}, "with_the_guest_on_the_face_of_the_other_material": {"form": "added, 1.0 Å beyond the outermost plane of the face of TiN", "r²SCAN": {"guest_to_neighbours_A": {"N": [1.86, 1.87, 1.87]}, "largest_move_of_the_host_A": 0.33, "guest_Bader_charge_e": 2.1, "change_in_work_function_eV": -2.74}}, "notes_on_the_results": {"doubts": ["So its faces are metastable, and the value of a guest that disturbs them is unsure by up to about 1.4 eV."]}}, "structure": {"about": "The lowest form at the interface, relaxed in r²SCAN, in Å, from the guest outwards. The interface is normal to z.", "cell": [[7.276, 2.573, 0.0], [-1.819, 12.863, 0.0], [-0.276, -3.55, 21.373]], "atoms": "Nb 0.00 0.00 0.00; N 1.43 -0.87 1.27; N -1.51 -0.86 1.27; N -0.19 1.75 1.27; Mo -0.48 -1.26 -2.32; Mo 1.33 2.56 0.03; Ti 1.30 0.87 2.51; Mo 2.97 -0.01 -0.01; Mo -2.99 -0.03 0.04; Mo 1.44 -2.64 0.00; Mo -1.46 -2.63 0.00; Mo 1.36 1.35 -2.33; Mo -1.34 1.37 -2.34; Ti -0.09 -1.74 2.51; Mo -1.73 2.53 0.04; Ti -1.66 0.88 2.50; Mo 2.27 -1.23 -2.26; N 2.79 1.73 1.27; N -0.16 -0.01 3.69; N -0.04 -3.48 1.30; N -3.19 1.75 1.29; Mo -3.20 -1.23 -2.30; Ti 2.82 -1.74 2.53; Ti -3.02 -1.71 2.48; Ti -0.29 3.43 2.53; Mo 0.53 -3.80 -2.26; Mo 0.50 0.08 -4.53; N 2.79 -0.02 3.71; N 1.12 4.32 1.31; Mo 0.57 4.00 -2.30; N 1.22 2.57 3.71; N 2.87 -3.49 1.31; N -2.94 -3.47 1.30; N 1.37 -2.60 3.75; N -1.56 -2.60 3.73; N -3.10 -0.01 3.69; N -1.83 4.29 1.32; N -1.73 2.57 3.73; Mo -2.24 -3.80 -2.26; Ti 2.66 3.46 2.53; Mo -2.23 0.09 -4.53; Mo -2.14 4.00 -2.31; Mo -0.39 5.09 0.04; Mo -0.07 -5.21 0.02; Ti 1.32 -0.89 4.98; Ti 1.41 -4.32 2.58; Ti -0.22 1.70 4.96; Ti -1.51 -4.32 2.57; Ti -1.61 -0.88 4.96; Mo -0.40 2.68 -4.55; Mo -1.31 -2.49 -4.51; Mo 1.42 -2.50 -4.51; Ti -3.24 3.44 2.57; Mo 3.29 -3.77 -2.27; Mo 3.23 0.08 -4.51; Mo 3.27 3.98 -2.30; Mo 2.57 5.09 0.04; Mo 2.33 2.67 -4.53; Ti 2.72 1.70 4.95; Mo 2.83 -5.22 0.02; Mo -2.95 -5.21 0.02; Mo -3.33 5.08 0.03; Ti -0.09 -3.46 5.02; Ti -3.18 1.69 4.96; Mo -3.12 2.68 -4.55; N 1.26 0.85 6.15; N 1.40 -6.04 1.33; N -1.51 -6.05 1.32; N -0.35 5.14 3.78; N -0.05 -5.17 3.79; N -0.14 -1.72 6.19; N -1.68 0.85 6.15; Mo 4.16 -2.49 -4.51; Ti 1.09 6.00 2.59; Ti 1.15 4.26 4.98; Ti 2.85 -3.45 5.04; Ti -3.03 -3.46 5.00; Mo -0.38 -5.06 -4.52; Ti -1.79 4.26 5.01; Mo -0.40 -1.19 -6.71; Mo -1.24 -6.32 -2.29; N 2.60 5.14 3.76; Mo -0.32 6.56 -2.30; Mo -1.33 1.39 -6.74; Mo 1.41 1.39 -6.73; N 2.88 -5.16 3.79; N 2.80 -1.73 6.22; Mo -1.29 5.25 -4.53; N -2.97 -5.17 3.77; Mo 1.44 5.25 -4.53; N -3.07 -1.72 6.16; N -0.29 3.41 6.21; Mo 2.35 -5.05 -4.53; Mo 2.34 -1.20 -6.70; Ti -0.01 -6.88 2.59; Ti -0.20 0.03 7.36; Mo 2.41 6.57 -2.31; N 2.50 6.84 1.33; Mo -3.14 -1.19 -6.72; N 2.65 3.41 6.18; Mo 0.54 -3.77 -6.72; N -1.54 -4.31 6.27; N 1.38 -4.31 6.31; N -3.24 3.41 6.26; Ti 2.73 0.04 7.35; Mo 0.51 3.96 -6.76; Ti -2.94 -6.88 2.59; Ti 1.22 2.54 7.41; Ti 1.31 -2.55 7.41; Ti -1.61 -2.53 7.38; Ti 1.43 -6.02 5.07; Mo -4.02 5.24 -4.53; Mo -2.20 -3.78 -6.71; Ti -3.11 0.00 7.39; Ti -1.50 -6.03 5.08; Ti -1.73 2.53 7.42; Mo -2.21 3.96 -6.78; Mo 3.27 -3.77 -6.73; Mo 3.22 3.97 -6.76; N -0.27 1.65 8.55; N -1.47 -7.72 3.79; N 1.10 5.98 6.28; N -1.62 -0.79 8.61; N 1.34 -0.72 8.71; Ti 2.54 6.83 5.04; Mo 0.53 0.12 -8.88; Ti -0.34 5.11 7.48; N 2.70 1.71 8.55; Ti -0.08 -5.16 7.58; Mo -2.22 0.10 -8.95; N -3.19 1.59 8.59; Mo -1.29 -2.49 -8.90; N -0.02 -6.88 6.32; N -0.21 -3.26 8.76; Mo 1.44 -2.49 -8.92; Mo -0.38 2.65 -8.99; Ti 2.61 5.09 7.46; Mo -0.37 6.53 -6.77; Mo 3.25 0.10 -8.91; Ti -3.02 -5.13 7.47; Ti 2.88 -5.15 7.52; Mo 2.34 2.65 -8.98; N 1.10 4.10 8.71; Mo 2.35 6.53 -6.78; N 2.66 -3.26 8.80; N -1.80 4.13 8.69; N -2.95 -6.88 6.31; N -3.07 -3.29 8.72; Mo -3.09 6.52 -6.75; Mo -3.09 2.65 -9.02; Mo 4.16 -2.49 -8.93; Mo 0.18 0.34 10.16; Mo -0.37 -5.03 -9.01; Mo 1.20 -2.26 10.14; Mo -1.63 -2.27 10.10; Mo 2.88 0.25 10.09; Mo -0.52 3.09 10.04; Mo -2.50 0.35 10.22; Mo -1.31 5.27 -9.06; Mo 1.44 5.25 -9.06; Mo 2.11 2.93 10.20; N -1.62 -5.93 8.91; N 1.57 -6.15 8.78; Ti -1.47 -7.71 7.54; Mo -3.23 3.06 10.02; Mo -4.03 5.27 -9.02; Mo -0.58 -4.64 10.35; Mo 2.05 -4.75 10.26; Mo -3.25 -4.85 10.17; Mo 0.52 7.85 -9.01; Mo 0.14 -7.15 10.05; N -2.84 -8.77 8.74; Mo 3.03 -7.22 10.07; Mo -2.57 -7.40 10.28"}, "run_times": ["relaxations with the learned potential PET-MAD, which propose the guest's sites, 3 runs (128 to 174 atoms): 181 to 198 s each on 16 vCPUs (AMD EPYC, Intel Xeon).", "r²SCAN relaxation, 15 runs (128 to 174 atoms): 151 to 1,657 s each on 8 vCPUs (AMD EPYC, Intel Xeon).", "r²SCAN single point, with a search for lower electronic states, in the DFT code, 2 runs (128 to 174 atoms): 35 to 81 s each on one H200.", "r²SCAN single point, with a search for lower electronic states, in the DFT code, 10 runs (128 to 174 atoms): 587 to 5,545 s each on 16 vCPUs (AMD EPYC, Intel Xeon).", "PBEsol stresses of the perfect crystal, for its lattice, in the DFT code (1 atoms): 5 s on 16 vCPUs (AMD EPYC).", "PBEsol single point, with a search for lower electronic states, in the DFT code, 3 runs (128 to 174 atoms): 30 to 37 s each on one H200.", "PBEsol single point, with a search for lower electronic states, in the DFT code (128 atoms): 269 s on 16 vCPUs (AMD EPYC).", "RPBE stresses of the perfect crystal, for its lattice, in the DFT code (1 atoms): 4 s on 16 vCPUs (AMD EPYC).", "RPBE single point, with a search for lower electronic states, in the DFT code, 3 runs (128 to 174 atoms): 20 to 40 s each on one H200.", "RPBE single point, with a search for lower electronic states, in the DFT code (128 atoms): 164 s on 16 vCPUs (AMD EPYC).", "PBEsol single point, with a search for lower electronic states, in the DFT code, 5 runs (174 to 175 atoms): 30 to 43 s each on one H100.", "RPBE single point, with a search for lower electronic states, in the DFT code, 5 runs (174 to 175 atoms): 36 to 46 s each on one H100.", "r²SCAN relaxation (174 atoms): 18 s on one H200.", "r²SCAN relaxation, 18 runs (174 to 175 atoms): 20 to 33 s each on one H100.", "r²SCAN single point, with a search for lower electronic states, in the DFT code, 4 runs (174 to 175 atoms): 86 to 127 s each on one H100."]}